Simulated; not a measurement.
{"formula": "HgPdCl6", "space_group": "P-31c", "property": "electric field gradients and quadrupole couplings", "method": {"name": "r²SCAN+rVV10", "program": "dft", "known_error": "These runs use's own PAW data, which differ from the ground state's."}, "notes": ["The gradients are for atoms at rest. Vzz is the tensor's principal value of largest size. A coupling is the size of eQVzz/h, for the isotope's tabulated quadrupole moment Q (Stone, IAEA, INDC(NDS)-0833, 2021).", "Spin–orbit coupling is left out, which can move the gradients at and beside Hg. In our tests it moved some heavy elements' by next to nothing, and Bi's in Bi₂Se₃ by over half.", "We haven't compared a gradient at Hg with measurement, so the known error doesn't cover it.", "The remaining notes are on the crystal's structure and ground state.", "In our tests on compounds of Rh, Ir, Pd, Pt or Au with oxygen or a halogen, the gap in r²SCAN+rVV10 was typically 30 to 50% narrower than HSE06's, which may itself be too wide."], "caution": "The crystal's structure or ground state is in some doubt; see the notes after the results.", "values": {"sites": {"Hg": {"Vzz_1e21_V_per_m2": 8.68, "asymmetry": 0.0, "Vzz_axis": "along c", "isotope": "201Hg", "quadrupole_coupling_size_MHz": 81.2, "highest_NQR_line_MHz": 40.6}, "Pd": {"Vzz_1e21_V_per_m2": null}, "Cl": {"Vzz_1e21_V_per_m2": 24.6, "asymmetry": 0.6, "isotope": "35Cl", "quadrupole_coupling_size_MHz": 48.6, "highest_NQR_line_MHz": 25.7}}}, "structure": {"cell": {"a": 6.429, "c": 11.168}, "sites": [["Hg", "2a", 0, 0, 0.25], ["Pd", "2c", "1/3", "2/3", 0.25], ["Cl", "12i", 0.0392, 0.3744, 0.1275]], "relaxed_in": "r²SCAN+rVV10", "starting_structure": "a guess, made by putting other elements into another crystal's structure, and relaxing or resizing it with learned potentials"}, "ground_state": {"method": "r²SCAN+rVV10", "program": "dft", "energy_above_hull_meV_per_atom": 6, "magnetic_order": "none"}, "notes_on_the_results": {"notes": ["In 10²¹ V/m², Vzz comes out as +0.12 (asymmetry 0.00) at Pd. That isn't given as a value, since it's what is left of large parts that cancel, on which our codes have disagreed.", "The remaining notes are on the crystal's structure and ground state.", "The crystal's relaxation began in space group C2/c with 16 atoms in the primitive cell, and ended within 0.03 Å of the higher symmetry of space group P-31c.", "The crystal lies 6 meV per atom above another structure of this formula, one from our own calculations in space group P4_2/m."]}, "run_times": {"this_property": ["r²SCAN+rVV10 single point with electric field gradients (16 atoms, 108 k-points): 51 s on 4 vCPUs (Intel Xeon)."]}}